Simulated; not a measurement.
{"formula": "La6CoIr2", "space_group": "P2_1/c", "property": "Mössbauer parameters", "of": {"nucleus": "193Ir"}, "method": {"name": "r²SCAN", "program": "dft", "known_error": "These runs use's own PAW data, which differ from the ground state's."}, "notes": ["Spin–orbit coupling is left out, which can move the gradients at and beside Ir. In our tests it moved some heavy elements' by next to nothing, and Bi's in Bi₂Se₃ by over half.", "The remaining notes are on the crystal's structure and ground state.", "r²SCAN puts the magnetic metals Cr, Fe and Co too low in energy beside many of their compounds, so one that has been made can seem unstable, most of all where that element is among its competing phases."], "structure": {"cell": {"a": 6.93, "b": 7.418, "c": 12.223, "beta": 120.64}, "sites": [["La", "4e", 0.074, 0.0684, 0.2416], ["La", "4e", 0.2721, 0.686, 0.0895], ["La", "4e", 0.3704, 0.1734, 0.0604], ["Co", "2a", 0, 0, 0], ["Ir", "4e", 0.3227, 0.106, 0.7813]], "relaxed_in": "r²SCAN", "starting_structure": "a calculated one from the Alexandria database"}, "values": {"sites": {"Ir": {"isomer_shift_mm_per_s": 3.06, "quadrupole_splitting_mm_per_s": -3.57, "Vzz_1e21_V_per_m2": -23.2, "asymmetry": 0.03, "Vzz_axis": "at 86° to its shortest bond (to La)"}}}, "ground_state": {"method": "r²SCAN", "program": "dft", "energy_above_hull_meV_per_atom": 56, "magnetic_order": "none"}, "notes_on_the_results": {"notes": ["The parameters are for atoms at rest. Velocities are for the γ ray of 73 keV. The splitting has the sign of eQVzz, for the ground level's tabulated quadrupole moment Q of +751 mb (Stone, IAEA, INDC(NDS)-0833, 2021).", "By Löwdin's projections in the DFT code, Ir's d orbitals hold 8.11 electrons, and dxy + dx²−y² − (dxz + dyz)/2 − dz² is −0.05, with z along the axis of Vzz. These counts move charge from anions to cations, so they compare only between sites with like neighbours, and to about 0.03 electron. A positive imbalance makes Vzz more positive, but uneven p orbitals, which aren't counted, often outweigh it.", "The isomer shift is against Ir metal, from the density at the nucleus by a straight line that is fitted to the measured shifts of 7 sites. So few sites make the known error itself unsure, and five of them are complex ions, which we calculated in salts of our own choice."]}, "run_times": {"this_property": ["r²SCAN single point with electric field gradients (18 atoms, 360 k-points): 1.7 min on 16 vCPUs (Intel Xeon).", "r²SCAN single point with electric field gradients on a coarser k-mesh as a check (18 atoms, 168 k-points): 3.2 min on 4 vCPUs (Intel Xeon).", "r²SCAN single point (18 atoms, 168 k-points): 78 s on 16 vCPUs (Intel Xeon).", "Together these used 61 vCPU-minutes."]}}